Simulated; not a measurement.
{"formula": "CrP2F", "space_group": "Cmcm", "property": "phonon spectrum", "method": {"name": "harmonic phonons by finite displacements in r²SCAN", "program": "Our DFT code for the forces and phonopy 4.13 for the interpolation, with our own scripts for the force constants and sums", "known_error": "In our tests of r²SCAN, 11 of 136 crystals with a measured structure had an imaginary mode, and in 7 crystals whose lowest mode was at 20i to 73i cm⁻¹, VASP's lay within 9 cm⁻¹ of it."}, "notes": ["The force constants are from frozen waves at 6 distinct wavevectors, on a superlattice that is at least 6 Å across. The softest waves were calculated again with more k-points.", "The electrons are smeared by 0.15 eV, which weakens any anomaly that comes from the Fermi surface.", "The zone's boundary is listed only where a wave doubles the cell.", "The k-points can move a metal's low modes far: in our tests a denser mesh raised one by half in one metal, and made a large imaginary one real in another.", "The dispersion's lines are in the reciprocal axes of the conventional cell, and run from Γ up to the wave that doubles the primitive cell. A point with * is interpolated, which is least sure for the lowest branches, and can make a real mode imaginary. On a superlattice under 10 Å across, a low mode with * can be off by half or more, as one was in our test of HfVGe.", "A negative frequency is an imaginary one.", "Wavevectors q are in the reciprocal axes of the conventional cell. After ≡ comes the shortest equivalent one.", "The remaining notes are on the crystal's structure and ground state.", "r²SCAN can give a metal moments that are too large, or that the real one lacks, and can choose the wrong order."], "caution": "Some of these results are doubtful; see the notes after them.", "values": {"has_imaginary_modes": true, "most_imaginary_frequency_cm-1": -58, "most_imaginary_at": "q = (1, 0, 0) ≡ (0, 1, 0)", "highest_frequency_cm-1": 477, "optical_frequencies_at_gamma_cm-1": [51, 68, 88, 91, 91, 94, 96, 135, 155, 213, 215, 222, 273, 317, 321, 392, 404, 415, 415, 462, 463], "frequencies_at_zone_boundary_cm-1": {"q = (1, 0, 0) ≡ (0, 1, 0)": [-58, -55, 38, 59, 104, 139, 139, 140, 183, 198, 217, 218, 257, 258, 258, 260, 267, 289, 374, 387, 423, 424, 425, 426], "q = (1, 0, 1/2) ≡ (0, 1, 1/2)": [-57, -57, 48, 48, 115, 115, 148, 148, 190, 190, 218, 218, 249, 249, 263, 263, 280, 280, 381, 381, 423, 423, 425, 425], "q = (1/2, 1/2, 0)": [-31, 52, 85, 90, 118, 119, 137, 140, 181, 185, 238, 247, 283, 286, 294, 295, 344, 344, 346, 358, 377, 383, 446, 448], "q = (0, 0, 1/2)": [28, 28, 47, 47, 84, 84, 93, 93, 99, 99, 122, 122, 218, 218, 255, 255, 338, 338, 407, 407, 416, 416, 477, 477], "q = (1/2, 1/2, 1/2)": [33, 33, 87, 87, 116, 116, 143, 143, 180, 180, 252, 252, 266, 266, 306, 306, 344, 344, 353, 353, 380, 380, 447, 447]}, "dispersion_cm-1": {"(ζ, 0, 0)": {"ζ = 0": [0, 0, 0, 51, 68, 88, 91, 91, 94, 96, 135, 155, 213, 215, 222, 273, 317, 321, 392, 404, 415, 415, 462, 463], "ζ = 1/4*": [50, 61, 86, 92, 94, 97, 106, 120, 155, 176, 196, 209, 211, 215, 221, 269, 354, 358, 377, 387, 391, 393, 453, 455], "ζ = 1/2*": [66, 84, 115, 119, 121, 128, 153, 174, 183, 183, 213, 229, 265, 279, 281, 282, 348, 349, 366, 370, 375, 380, 437, 438], "ζ = 3/4*": [-27, 27, 108, 129, 137, 137, 163, 164, 187, 200, 218, 229, 234, 255, 262, 266, 330, 330, 363, 373, 400, 402, 426, 427], "ζ = 1": [-58, -55, 38, 59, 104, 139, 139, 140, 183, 198, 217, 218, 257, 258, 258, 260, 267, 289, 374, 387, 423, 424, 425, 426]}, "(0, ζ, 0)": {"ζ = 0": [0, 0, 0, 51, 68, 88, 91, 91, 94, 96, 135, 155, 213, 215, 222, 273, 317, 321, 392, 404, 415, 415, 462, 463], "ζ = 1/4*": [-37, 35, 53, 65, 86, 89, 93, 98, 100, 124, 135, 158, 215, 219, 222, 276, 316, 321, 390, 401, 414, 419, 457, 458], "ζ = 1/2*": [-46, 38, 40, 67, 82, 103, 110, 117, 139, 143, 188, 189, 215, 222, 235, 283, 306, 312, 385, 396, 417, 424, 444, 444], "ζ = 3/4*": [-44, -40, -14, 70, 93, 130, 134, 141, 149, 171, 215, 219, 238, 239, 252, 281, 289, 289, 378, 390, 422, 426, 429, 430], "ζ = 1": [-58, -55, 38, 59, 104, 139, 139, 140, 183, 198, 217, 218, 257, 258, 258, 260, 267, 289, 374, 387, 423, 424, 425, 426]}, "(0, 0, ζ)": {"ζ = 0": [0, 0, 0, 51, 68, 88, 91, 91, 94, 96, 135, 155, 213, 215, 222, 273, 317, 321, 392, 404, 415, 415, 462, 463], "ζ = 1/8*": [7, 12, 28, 48, 70, 77, 91, 94, 95, 100, 134, 149, 215, 216, 226, 272, 320, 324, 394, 404, 415, 415, 464, 465], "ζ = 1/4*": [14, 25, 42, 54, 66, 75, 90, 94, 94, 109, 131, 134, 217, 217, 235, 267, 328, 330, 400, 406, 415, 416, 469, 470], "ζ = 3/8*": [21, 35, 36, 56, 78, 80, 87, 93, 94, 116, 117, 127, 217, 218, 246, 262, 335, 336, 405, 408, 416, 416, 475, 475], "ζ = 1/2": [28, 28, 47, 47, 84, 84, 93, 93, 99, 99, 122, 122, 218, 218, 255, 255, 338, 338, 407, 407, 416, 416, 477, 477]}}, "density_of_states": {"bin_width_cm-1": 25, "percent_of_modes": [1, 3, 5, 7, 9, 8, 3, 7, 7, 6, 6, 5, 2, 4, 6, 8, 5, 6, 2, 0], "percent_imaginary": 2.0}, "mean_frequency_cm-1": null, "zero_point_energy_meV_per_atom": null, "vibrational_entropy_J_per_K_mol_atoms": null, "isochoric_heat_capacity_J_per_K_mol_atoms": null}, "structure": {"cell": {"a": 4.062, "b": 5.323, "c": 11.687}, "sites": [["Cr", "4c", 0, 0.1909, 0.25], ["P", "8f", 0, 0.1941, 0.0351], ["F", "4c", 0, 0.7111, 0.25]], "relaxed_in": "r²SCAN", "starting_structure": "a calculated one from the Alexandria database"}, "ground_state": {"method": "r²SCAN", "program": "our DFT code", "energy_above_hull_meV_per_atom": 366, "magnetic_order": "antiferromagnetic"}, "notes_on_the_results": {"notes": ["There are imaginary modes at 3 of the 6 wavevectors that were calculated. The lowest calculated mode is 58i cm⁻¹ at the zone-boundary point q = (1, 0, 0) ≡ (0, 1, 0). It has 88% of its kinetic energy on F and 11% on Cr, and moves the atoms mostly along b. F moves furthest. So in r²SCAN the crystal would distort at 0 K, but that functional can invent such a mode in a magnetic metal. In our test it gave a stable ferromagnet (hcp Co) a mode of about 250i cm⁻¹ in two codes, where PBEsol has a real one at 266 cm⁻¹.", "The sums over the modes don't count as values, since they need every mode to be real. With every imaginary mode, which is 2.0% of all, taken as a real one of the same size, the sums over the zone give a mean frequency of 235 cm⁻¹, a zero-point energy of 43.7 meV per atom, and at 298 K an entropy of 28.7 and a heat capacity of 21.9 J/(K·mol of atoms).", "The forces are those of its calculated antiferromagnetic order at 0 K.", "The remaining notes are on the crystal's structure and ground state.", "The crystal's relaxation began in space group I-42d with 8 atoms in the primitive cell, and didn't keep that symmetry.", "Against the structure on which the magnetic orders were first compared, the lowest one's relaxation strains the crystal by up to 21.0% and shifts atoms by up to 0.87 Å."]}, "run_times": {"this_property": ["Our DFT code, r²SCAN single point, 64 runs (spin-polarised): from 21 s (16 atoms, 384 k-points) to 6.6 min (32 atoms, 384 k-points) on 16 vCPUs, summing to 2.7 h.", "phonopy, phonon spectrum and thermal properties from given force constants (8 atoms): 2 s on 4 vCPUs (Intel Xeon).", "phonopy, phonon density of states from given force constants (8 atoms): 1 s on 4 vCPUs (Intel Xeon).", "phonopy, phonon dispersion from given force constants (8 atoms): 2 s on 4 vCPUs (Intel Xeon).", "Together these used 44 vCPU-hours."]}}